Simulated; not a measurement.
{"series": "Ions by the loss of Cl from MCl2(NEt2), in the gas", "what_changes": "the central atom, M", "about": "These values are gathered from the members' own records, and the series may have further members that aren't given here. A pair of members is compared in the methods that have both. The methods disagree on it if two put it in opposite orders, each by more than any stated margin, and it's otherwise too close to tell if one is within that margin. Signs are counted likewise. A percentage is null where the mean size is within the margin. Agreement between methods doesn't show that they're right.", "quantities": [{"quantity": "the threshold at 0 K of dissociative attachment, with the electron on what is lost, in eV", "methods_and_checks": ["A threshold is the least energy that an electron has to bring for the parts at rest, with no barrier or resonance calculated, and a negative one means that the step gives out energy. Single points in PySCF, in a triple-zeta basis with diffuse functions (quadruple zeta for CCSD(T)), on ωB97X-D3(BJ) structures, with a shared spin–orbit shift and, unless the value is vertical, zero-point energy. A member may never have been made. Each ion has the lowest form that any start reached. Other isomers weren't searched for, and may lie lower. Thresholds of attachment aren't checked against measurements."], "members": [{"member": "e⁻ + ScCl2(NEt2) → ScCl(NEt2) + Cl⁻", "note": "ScCl2(NEt2) has 1 further Sc–C contact at a bonding distance (2.62 Å). ScCl(NEt2) has 1 further Sc–C contact at a bonding distance (2.55 Å).", "ωB97M-V": 1.72, "PBE0-D3(BJ)": 1.73, "r²SCAN-D4": 1.73, "B2GP-PLYP-D3(BJ)": 1.91, "CCSD(T)": 1.93}, {"member": "e⁻ + YCl2(NEt2) → YCl(NEt2) + Cl⁻", "note": "YCl2(NEt2) has 2 further Y–C contacts at a bonding distance (2.93, 2.98 Å). YCl(NEt2) has 1 further Y–C contact at a bonding distance (2.87 Å).", "ωB97M-V": 1.87, "PBE0-D3(BJ)": 1.78, "r²SCAN-D4": 1.76, "B2GP-PLYP-D3(BJ)": 1.89, "CCSD(T)": 1.86}, {"member": "e⁻ + LaCl2(NEt2) → LaCl(NEt2) + Cl⁻", "note": "LaCl(NEt2) has 1 further La–C contact at a bonding distance (3.00 Å).", "ωB97M-V": 1.85, "PBE0-D3(BJ)": 1.76, "r²SCAN-D4": 1.71, "B2GP-PLYP-D3(BJ)": 1.82, "CCSD(T)": 1.77}, {"member": "e⁻ + TiCl2(NEt2) → TiCl(NEt2) + Cl⁻", "note": "TiCl(NEt2) has 1 further Ti–C contact at a bonding distance (2.62 Å).", "ωB97M-V": 1.16, "PBE0-D3(BJ)": 1.24, "r²SCAN-D4": 1.34, "B2GP-PLYP-D3(BJ)": 1.37}, {"member": "e⁻ + ZrCl2(NEt2) → ZrCl(NEt2) + Cl⁻", "note": "The methods disagree on the spin of ZrCl(NEt2): the singlet is lower in ωB97M-V, by up to 0.05 eV. The relaxed ZrCl(NEt2) is taken as the triplet in every method.", "ωB97M-V": 1.88, "PBE0-D3(BJ)": 1.83, "r²SCAN-D4": 1.81, "B2GP-PLYP-D3(BJ)": 1.95}, {"member": "e⁻ + HfCl2(NEt2) → HfCl(NEt2) + Cl⁻", "ωB97M-V": 1.56, "PBE0-D3(BJ)": 1.75, "r²SCAN-D4": 1.9, "B2GP-PLYP-D3(BJ)": 1.68}, {"member": "e⁻ + BCl2(NEt2) → BCl(NEt2) + Cl⁻", "ωB97M-V": 1.69, "PBE0-D3(BJ)": 1.57, "r²SCAN-D4": 1.45, "B2GP-PLYP-D3(BJ)": 1.6, "CCSD(T)": 1.63}, {"member": "e⁻ + AlCl2(NEt2) → AlCl(NEt2) + Cl⁻", "ωB97M-V": 1.62, "PBE0-D3(BJ)": 1.44, "r²SCAN-D4": 1.42, "B2GP-PLYP-D3(BJ)": 1.56, "CCSD(T)": 1.6}, {"member": "e⁻ + GaCl2(NEt2) → GaCl(NEt2) + Cl⁻", "ωB97M-V": 0.77, "PBE0-D3(BJ)": 0.76, "r²SCAN-D4": 0.7, "B2GP-PLYP-D3(BJ)": 0.82}, {"member": "e⁻ + InCl2(NEt2) → InCl(NEt2) + Cl⁻", "ωB97M-V": 0.13, "PBE0-D3(BJ)": 0.06, "r²SCAN-D4": -0.01, "B2GP-PLYP-D3(BJ)": 0.11}, {"member": "e⁻ + SiCl2(NEt2) → SiCl(NEt2) + Cl⁻", "ωB97M-V": -0.99, "PBE0-D3(BJ)": -0.67, "r²SCAN-D4": -0.6, "B2GP-PLYP-D3(BJ)": -0.83, "CCSD(T)": -0.91}, {"member": "e⁻ + GeCl2(NEt2) → GeCl(NEt2) + Cl⁻", "ωB97M-V": -1.63, "PBE0-D3(BJ)": -1.41, "r²SCAN-D4": -1.36, "B2GP-PLYP-D3(BJ)": -1.56}, {"member": "e⁻ + SnCl2(NEt2) → SnCl(NEt2) + Cl⁻", "ωB97M-V": -1.31, "PBE0-D3(BJ)": -1.17, "r²SCAN-D4": -1.1, "B2GP-PLYP-D3(BJ)": -1.38}, {"member": "e⁻ + PCl2(NEt2) → PCl(NEt2) + Cl⁻", "ωB97M-V": -0.01, "PBE0-D3(BJ)": -0.04, "r²SCAN-D4": -0.13, "B2GP-PLYP-D3(BJ)": -0.07, "CCSD(T)": -0.04}, {"member": "e⁻ + AsCl2(NEt2) → AsCl(NEt2) + Cl⁻", "ωB97M-V": -0.27, "PBE0-D3(BJ)": -0.22, "r²SCAN-D4": -0.27, "B2GP-PLYP-D3(BJ)": -0.24, "CCSD(T)": -0.22}, {"member": "e⁻ + SbCl2(NEt2) → SbCl(NEt2) + Cl⁻", "ωB97M-V": -0.11, "PBE0-D3(BJ)": -0.04, "r²SCAN-D4": -0.08, "B2GP-PLYP-D3(BJ)": -0.04, "CCSD(T)": -0.03}], "agreement": {"margin": 0.05, "all methods": {"on_each_member's_sign": {"agree": 13, "disagree": 0, "too_close_to_tell": 3}, "on_each_pair's_order": {"agree": 105, "disagree": 8, "too_close_to_tell": 7}}, "PBE0-D3(BJ) against ωB97M-V": {"on_each_member's_sign": {"agree": 14, "disagree": 0, "too_close_to_tell": 2}, "on_each_pair's_order": {"agree": 108, "disagree": 2, "too_close_to_tell": 10}, "mean_difference": 0.0275, "mean_absolute_difference_as_percent_of_the_mean_size": 9.3, "mean_absolute_difference_in_changes_between_members_as_percent_of_their_mean_size": 11.3}, "r²SCAN-D4 against ωB97M-V": {"on_each_member's_sign": {"agree": 14, "disagree": 0, "too_close_to_tell": 2}, "on_each_pair's_order": {"agree": 106, "disagree": 6, "too_close_to_tell": 8}, "mean_difference": 0.0212, "mean_absolute_difference_as_percent_of_the_mean_size": 13.6, "mean_absolute_difference_in_changes_between_members_as_percent_of_their_mean_size": 16.2}, "B2GP-PLYP-D3(BJ) against ωB97M-V": {"on_each_member's_sign": {"agree": 14, "disagree": 0, "too_close_to_tell": 2}, "on_each_pair's_order": {"agree": 109, "disagree": 3, "too_close_to_tell": 8}, "mean_difference": 0.0412, "mean_absolute_difference_as_percent_of_the_mean_size": 7.1, "mean_absolute_difference_in_changes_between_members_as_percent_of_their_mean_size": 7.9}, "CCSD(T) against ωB97M-V": {"on_each_member's_sign": {"agree": 7, "disagree": 0, "too_close_to_tell": 2}, "on_each_pair's_order": {"agree": 30, "disagree": 2, "too_close_to_tell": 4}, "mean_difference": 0.0244, "mean_absolute_difference_as_percent_of_the_mean_size": 6.1, "mean_absolute_difference_in_changes_between_members_as_percent_of_their_mean_size": 8.1}}}, {"quantity": "the threshold at 0 K of dissociative ionisation, in eV", "methods_and_checks": ["A threshold is the least energy that an electron has to bring for the parts at rest, with no barrier or resonance calculated, and a negative one means that the step gives out energy. Single points in PySCF, in a triple-zeta basis with diffuse functions (quadruple zeta for CCSD(T)), on ωB97X-D3(BJ) structures, with a shared spin–orbit shift and, unless the value is vertical, zero-point energy. A member may never have been made. Each ion has the lowest form that any start reached. Other isomers weren't searched for, and may lie lower. The check that follows covers only the members that are marked as within it. On 16 measured thresholds of dissociative ionisation (of halomethanes, three hydrides and three carbonyls), ωB97M-V is off by a mean of 0.25 eV (2.1%), which passes the limit of 3% that was set beforehand, as do its trends."], "members": [{"member": "e⁻ + ScCl2(NEt2) → ScCl(NEt2)⁺ + Cl + 2 e⁻", "note": "ScCl2(NEt2) has 1 further Sc–C contact at a bonding distance (2.62 Å).", "ωB97M-V": 11.04, "PBE0-D3(BJ)": 10.96, "r²SCAN-D4": 10.98, "B2GP-PLYP-D3(BJ)": 11.05, "CCSD(T)": 11.12}, {"member": "e⁻ + YCl2(NEt2) → YCl(NEt2)⁺ (rearranged) + Cl + 2 e⁻", "note": "YCl2(NEt2) has 2 further Y–C contacts at a bonding distance (2.93, 2.98 Å). YCl(NEt2)⁺ has 1 new Y–C contact at a bonding distance (2.82 Å). So this value isn't comparable with an intact ion's.", "ωB97M-V": 10.89, "PBE0-D3(BJ)": 10.78, "r²SCAN-D4": 10.81, "B2GP-PLYP-D3(BJ)": 10.88, "CCSD(T)": 10.91}, {"member": "e⁻ + LaCl2(NEt2) → LaCl(NEt2)⁺ (rearranged) + Cl + 2 e⁻", "note": "LaCl(NEt2)⁺ has 1 new La–C contact at a bonding distance (2.98 Å). So this value isn't comparable with an intact ion's.", "ωB97M-V": 10.36, "PBE0-D3(BJ)": 10.29, "r²SCAN-D4": 10.31, "B2GP-PLYP-D3(BJ)": 10.33, "CCSD(T)": 10.33}, {"member": "e⁻ + TiCl2(NEt2) → TiCl(NEt2)⁺ + Cl + 2 e⁻", "ωB97M-V": 11.07, "PBE0-D3(BJ)": 11.02, "r²SCAN-D4": 11.1, "B2GP-PLYP-D3(BJ)": 11.06}, {"member": "e⁻ + ZrCl2(NEt2) → ZrCl(NEt2)⁺ (rearranged) + Cl + 2 e⁻", "note": "ZrCl(NEt2)⁺ has 1 new Zr–C contact at a bonding distance (2.49 Å). So this value isn't comparable with an intact ion's.", "ωB97M-V": 11.17, "PBE0-D3(BJ)": 11.1, "r²SCAN-D4": 11.15, "B2GP-PLYP-D3(BJ)": 11.15}, {"member": "e⁻ + HfCl2(NEt2) → HfCl(NEt2)⁺ (rearranged) + Cl + 2 e⁻", "note": "HfCl(NEt2)⁺ has 1 new Hf–C contact at a bonding distance (2.48 Å) and 1 new Hf–H contact at a bonding distance (2.37 Å). So this value isn't comparable with an intact ion's.", "ωB97M-V": 11.3, "PBE0-D3(BJ)": 11.22, "r²SCAN-D4": 11.29, "B2GP-PLYP-D3(BJ)": 11.26}, {"member": "e⁻ + BCl2(NEt2) → BCl(NEt2)⁺ + Cl + 2 e⁻", "ωB97M-V": 11.25, "PBE0-D3(BJ)": 11.26, "r²SCAN-D4": 11.24, "B2GP-PLYP-D3(BJ)": 11.18, "CCSD(T)": 11.31}, {"member": "e⁻ + AlCl2(NEt2) → AlCl(NEt2)⁺ + Cl + 2 e⁻", "ωB97M-V": 11.51, "PBE0-D3(BJ)": 11.43, "r²SCAN-D4": 11.5, "B2GP-PLYP-D3(BJ)": 11.52, "CCSD(T)": 11.59}, {"member": "e⁻ + GaCl2(NEt2) → GaCl(NEt2)⁺ + Cl + 2 e⁻", "note": "In ωB97M-V the form found of GaCl(NEt2)⁺ lies 0.87 eV above GaCl and NEt2⁺ (rearranged), so it's at best metastable, and a loose complex of those would be lower.", "ωB97M-V": 11.04, "PBE0-D3(BJ)": 10.98, "r²SCAN-D4": 11.02, "B2GP-PLYP-D3(BJ)": 11.02}, {"member": "e⁻ + InCl2(NEt2) → InCl(NEt2)⁺ + Cl + 2 e⁻", "note": "In ωB97M-V the form found of InCl(NEt2)⁺ lies 1.28 eV above InCl and NEt2⁺ (rearranged), so it's at best metastable, and a loose complex of those would be lower.", "ωB97M-V": 10.62, "PBE0-D3(BJ)": 10.51, "r²SCAN-D4": 10.55, "B2GP-PLYP-D3(BJ)": 10.54}, {"member": "e⁻ + SiCl2(NEt2) → SiCl(NEt2)⁺ + Cl + 2 e⁻", "ωB97M-V": 10.99, "PBE0-D3(BJ)": 11.0, "r²SCAN-D4": 11.0, "B2GP-PLYP-D3(BJ)": 10.93, "CCSD(T)": 11.01}, {"member": "e⁻ + GeCl2(NEt2) → GeCl(NEt2)⁺ + Cl + 2 e⁻", "ωB97M-V": 10.06, "PBE0-D3(BJ)": 10.1, "r²SCAN-D4": 10.17, "B2GP-PLYP-D3(BJ)": 10.15}, {"member": "e⁻ + SnCl2(NEt2) → SnCl(NEt2)⁺ + Cl + 2 e⁻", "ωB97M-V": 9.88, "PBE0-D3(BJ)": 9.83, "r²SCAN-D4": 9.93, "B2GP-PLYP-D3(BJ)": 9.81}, {"member": "e⁻ + PCl2(NEt2) → PCl(NEt2)⁺ + Cl + 2 e⁻", "ωB97M-V": 9.93, "PBE0-D3(BJ)": 9.98, "r²SCAN-D4": 9.92, "B2GP-PLYP-D3(BJ)": 9.8, "CCSD(T)": 9.85}, {"member": "e⁻ + AsCl2(NEt2) → AsCl(NEt2)⁺ + Cl + 2 e⁻", "ωB97M-V": 9.96, "PBE0-D3(BJ)": 9.95, "r²SCAN-D4": 9.9, "B2GP-PLYP-D3(BJ)": 9.8, "CCSD(T)": 9.86}, {"member": "e⁻ + SbCl2(NEt2) → SbCl(NEt2)⁺ + Cl + 2 e⁻", "ωB97M-V": 10.18, "PBE0-D3(BJ)": 10.1, "r²SCAN-D4": 10.06, "B2GP-PLYP-D3(BJ)": 9.99, "CCSD(T)": 10.06}], "agreement": {"margin": 0.05, "all methods": {"on_each_member's_sign": {"agree": 16, "disagree": 0}, "on_each_pair's_order": {"agree": 106, "disagree": 1, "too_close_to_tell": 13}}, "PBE0-D3(BJ) against ωB97M-V": {"on_each_member's_sign": {"agree": 16, "disagree": 0}, "on_each_pair's_order": {"agree": 110, "disagree": 0, "too_close_to_tell": 10}, "mean_difference": -0.0463, "mean_absolute_difference_as_percent_of_the_mean_size": 0.6, "mean_absolute_difference_in_changes_between_members_as_percent_of_their_mean_size": 8.9}, "r²SCAN-D4 against ωB97M-V": {"on_each_member's_sign": {"agree": 16, "disagree": 0}, "on_each_pair's_order": {"agree": 109, "disagree": 1, "too_close_to_tell": 10}, "mean_difference": -0.02, "mean_absolute_difference_as_percent_of_the_mean_size": 0.4, "mean_absolute_difference_in_changes_between_members_as_percent_of_their_mean_size": 9.6}, "B2GP-PLYP-D3(BJ) against ωB97M-V": {"on_each_member's_sign": {"agree": 16, "disagree": 0}, "on_each_pair's_order": {"agree": 108, "disagree": 1, "too_close_to_tell": 11}, "mean_difference": -0.0487, "mean_absolute_difference_as_percent_of_the_mean_size": 0.6, "mean_absolute_difference_in_changes_between_members_as_percent_of_their_mean_size": 12.1}, "CCSD(T) against ωB97M-V": {"on_each_member's_sign": {"agree": 9, "disagree": 0}, "on_each_pair's_order": {"agree": 34, "disagree": 0, "too_close_to_tell": 2}, "mean_difference": -0.00778, "mean_absolute_difference_as_percent_of_the_mean_size": 0.6, "mean_absolute_difference_in_changes_between_members_as_percent_of_their_mean_size": 13.3}}}, {"quantity": "the threshold at 0 K of dissociative attachment, with the electron on what remains, in eV", "methods_and_checks": ["A threshold is the least energy that an electron has to bring for the parts at rest, with no barrier or resonance calculated, and a negative one means that the step gives out energy. Single points in PySCF, in a triple-zeta basis with diffuse functions (quadruple zeta for CCSD(T)), on ωB97X-D3(BJ) structures, with a shared spin–orbit shift and, unless the value is vertical, zero-point energy. A member may never have been made. Each ion has the lowest form that any start reached. Other isomers weren't searched for, and may lie lower. Thresholds of attachment aren't checked against measurements."], "members": [{"member": "e⁻ + ScCl2(NEt2) → ScCl(NEt2)⁻ (rearranged) + Cl", "note": "ScCl2(NEt2) has 1 further Sc–C contact at a bonding distance (2.62 Å). ScCl(NEt2)⁻ has 1 stretched or broken Sc–C bond (3.46 Å). So this value isn't comparable with an intact ion's. In the reference determinant of CCSD(T), ScCl(NEt2)⁻ is a mixture of spins (⟨S²⟩ is 0.51, against 0.00 for a pure singlet), which makes CCSD(T) less sure.", "ωB97M-V": 4.46, "PBE0-D3(BJ)": 4.48, "r²SCAN-D4": 4.53, "B2GP-PLYP-D3(BJ)": 4.55, "CCSD(T)": 4.46}, {"member": "e⁻ + YCl2(NEt2) → YCl(NEt2)⁻ + Cl", "note": "YCl2(NEt2) has 2 further Y–C contacts at a bonding distance (2.93, 2.98 Å).", "ωB97M-V": 4.45, "PBE0-D3(BJ)": 4.45, "r²SCAN-D4": 4.59, "B2GP-PLYP-D3(BJ)": 4.43, "CCSD(T)": 4.2}, {"member": "e⁻ + LaCl2(NEt2) → LaCl(NEt2)⁻ + Cl", "ωB97M-V": 4.57, "PBE0-D3(BJ)": 4.48, "r²SCAN-D4": 4.48, "B2GP-PLYP-D3(BJ)": 4.51, "CCSD(T)": 4.25}, {"member": "e⁻ + TiCl2(NEt2) → TiCl(NEt2)⁻ (rearranged) + Cl", "note": "TiCl(NEt2)⁻ has 1 stretched or broken Ti–C bond (3.40 Å). So this value isn't comparable with an intact ion's. In the reference determinant of B2GP-PLYP-D3(BJ), TiCl(NEt2)⁻ is a mixture of spins (⟨S²⟩ is 1.42, against 0.75 for a pure doublet), which makes B2GP-PLYP-D3(BJ) less sure.", "ωB97M-V": 4.08, "PBE0-D3(BJ)": 4.26, "r²SCAN-D4": 4.39, "B2GP-PLYP-D3(BJ)": 4.44}, {"member": "e⁻ + ZrCl2(NEt2) → ZrCl(NEt2)⁻ + Cl", "ωB97M-V": 4.58, "PBE0-D3(BJ)": 4.66, "r²SCAN-D4": 4.69, "B2GP-PLYP-D3(BJ)": 4.68}, {"member": "e⁻ + HfCl2(NEt2) → HfCl(NEt2)⁻ + Cl", "ωB97M-V": 4.65, "PBE0-D3(BJ)": 4.71, "r²SCAN-D4": 4.87, "B2GP-PLYP-D3(BJ)": 4.68}, {"member": "e⁻ + BCl2(NEt2) → BCl(NEt2)⁻ + Cl", "ωB97M-V": 4.61, "PBE0-D3(BJ)": 4.69, "r²SCAN-D4": 4.66, "B2GP-PLYP-D3(BJ)": 4.65, "CCSD(T)": 4.51}, {"member": "e⁻ + AlCl2(NEt2) → AlCl(NEt2)⁻ + Cl", "ωB97M-V": 3.33, "PBE0-D3(BJ)": 3.31, "r²SCAN-D4": 3.44, "B2GP-PLYP-D3(BJ)": 3.39, "CCSD(T)": 3.31}, {"member": "e⁻ + GaCl2(NEt2) → GaCl(NEt2)⁻ + Cl", "ωB97M-V": 1.95, "PBE0-D3(BJ)": 2.03, "r²SCAN-D4": 2.03, "B2GP-PLYP-D3(BJ)": 2.04}, {"member": "e⁻ + InCl2(NEt2) → InCl(NEt2)⁻ + Cl", "ωB97M-V": 1.25, "PBE0-D3(BJ)": 1.24, "r²SCAN-D4": 1.23, "B2GP-PLYP-D3(BJ)": 1.15}, {"member": "e⁻ + SiCl2(NEt2) → SiCl(NEt2)⁻ + Cl", "ωB97M-V": 2.47, "PBE0-D3(BJ)": 2.53, "r²SCAN-D4": 2.6, "B2GP-PLYP-D3(BJ)": 2.52, "CCSD(T)": 2.43}, {"member": "e⁻ + GeCl2(NEt2) → GeCl(NEt2)⁻ + Cl", "ωB97M-V": 1.41, "PBE0-D3(BJ)": 1.53, "r²SCAN-D4": 1.59, "B2GP-PLYP-D3(BJ)": 1.47}, {"member": "e⁻ + SnCl2(NEt2) → SnCl(NEt2)⁻ + Cl", "ωB97M-V": 1.37, "PBE0-D3(BJ)": 1.44, "r²SCAN-D4": 1.54, "B2GP-PLYP-D3(BJ)": 1.33}, {"member": "e⁻ + PCl2(NEt2) → PCl(NEt2)⁻ + Cl", "ωB97M-V": 2.3, "PBE0-D3(BJ)": 2.35, "r²SCAN-D4": 2.34, "B2GP-PLYP-D3(BJ)": 2.25, "CCSD(T)": 2.18}, {"member": "e⁻ + AsCl2(NEt2) → AsCl(NEt2)⁻ + Cl", "ωB97M-V": 1.89, "PBE0-D3(BJ)": 1.99, "r²SCAN-D4": 2.0, "B2GP-PLYP-D3(BJ)": 1.91, "CCSD(T)": 1.83}, {"member": "e⁻ + SbCl2(NEt2) → SbCl(NEt2)⁻ + Cl", "ωB97M-V": 1.92, "PBE0-D3(BJ)": 2.02, "r²SCAN-D4": 2.07, "B2GP-PLYP-D3(BJ)": 1.98, "CCSD(T)": 1.91}], "agreement": {"margin": 0.05, "all methods": {"on_each_member's_sign": {"agree": 16, "disagree": 0}, "on_each_pair's_order": {"agree": 106, "disagree": 3, "too_close_to_tell": 11}}, "PBE0-D3(BJ) against ωB97M-V": {"on_each_member's_sign": {"agree": 16, "disagree": 0}, "on_each_pair's_order": {"agree": 108, "disagree": 0, "too_close_to_tell": 12}, "mean_difference": 0.055, "mean_absolute_difference_as_percent_of_the_mean_size": 2.3, "mean_absolute_difference_in_changes_between_members_as_percent_of_their_mean_size": 4.6}, "r²SCAN-D4 against ωB97M-V": {"on_each_member's_sign": {"agree": 16, "disagree": 0}, "on_each_pair's_order": {"agree": 109, "disagree": 1, "too_close_to_tell": 10}, "mean_difference": 0.11, "mean_absolute_difference_as_percent_of_the_mean_size": 4.0, "mean_absolute_difference_in_changes_between_members_as_percent_of_their_mean_size": 6.7}, "B2GP-PLYP-D3(BJ) against ωB97M-V": {"on_each_member's_sign": {"agree": 16, "disagree": 0}, "on_each_pair's_order": {"agree": 109, "disagree": 0, "too_close_to_tell": 11}, "mean_difference": 0.0431, "mean_absolute_difference_as_percent_of_the_mean_size": 2.5, "mean_absolute_difference_in_changes_between_members_as_percent_of_their_mean_size": 6.7}, "CCSD(T) against ωB97M-V": {"on_each_member's_sign": {"agree": 9, "disagree": 0}, "on_each_pair's_order": {"agree": 30, "disagree": 1, "too_close_to_tell": 5}, "mean_difference": -0.102, "mean_absolute_difference_as_percent_of_the_mean_size": 3.1, "mean_absolute_difference_in_changes_between_members_as_percent_of_their_mean_size": 9.0}}}]}